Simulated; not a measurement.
{"formula": "Zr2ZnGe", "space_group": "P2_1/m", "property": "orbital make-up of the electronic states", "method": {"name": "r²SCAN, with Löwdin's projections of the states", "program": "our DFT code", "known_error": "In our tests on 61 crystals, our DFT code and VASP agreed within 0.05 eV on a centre and 1 point on a share nine times in ten, but another choice of orbitals often changes a share by 10 to 60% of itself, and typically moves a centre by 0.1 eV, or by 0.3 for an early metal's d and 0.7 for a metal's p."}, "notes": ["Our DFT code projects the states on free atoms' orbitals, made orthogonal by Löwdin's method, and our own script averages over energy, so counts and shares are approximate.", "A shell's centre is the mean energy of the middle 80% of its filled states, over all its element's atoms, and its marks are the means around their 10% and 90% points. Its count includes its share of the bonds, so a formally empty shell has one too.", "In our tests against measurement (in arXiv:1505.05245 and arXiv:2007.11150), r²SCAN put the d states of Zn and Cd 1.6 to 3.2 eV too high.", "Energies are from the Fermi level, and states are counted down to −17 eV. A shell may have gaps between its marks, so its centre is a mean and needn't be a level. Weight in a distant band can pull a mark far out, and the centre too.", "Densities of states are of both spins, and are converged to about 5%, except beside narrow peaks and in dips. Those at the Fermi level are averaged over about 0.1 eV, so beside a steep edge they take in its tail.", "The rest of the states lies in shells that aren't named, such as most elements' outer s, or in no orbital, as between the atoms. Most metals' empty p shells aren't projected on, so their neighbours' counts and shares take in part of that weight."], "structure": {"cell": {"a": 5.444, "b": 3.801, "c": 7.766, "beta": 110.01}, "sites": [["Zr", "2e", 0.2118, 0.25, 0.4263], ["Zr", "2e", 0.7188, 0.25, 0.9296], ["Zn", "2e", 0.6253, 0.25, 0.2907], ["Ge", "2e", 0.1337, 0.25, 0.7907]], "relaxed_in": "r²SCAN", "starting_structure": "a calculated one from the Alexandria database"}, "values": {"filled_shells": {"Zr 4d": {"electrons_per_atom": 3.2, "centre_eV": -1.59, "lower_mark_eV": -5.3, "upper_mark_eV": -0.3}, "Zn 3d": {"electrons_per_atom": 9.9, "centre_eV": -7.24, "lower_mark_eV": -7.4, "upper_mark_eV": -7.1}, "Ge 4s": {"electrons_per_atom": 1.4, "centre_eV": -8.98, "lower_mark_eV": -10.0, "upper_mark_eV": -4.7}, "Ge 4p": {"electrons_per_atom": 3.4, "centre_eV": -2.83, "lower_mark_eV": -5.6, "upper_mark_eV": -1.2}}, "states_at_the_fermi_level_per_eV_per_atom": 0.57, "mean_states_per_eV_per_atom_in_ranges_from_the_fermi_level": {"−1.5 to 0 eV": 0.81, "−0.3 to 0 eV": 0.6, "0 to 0.3 eV": 0.54, "0 to 1.5 eV": 0.41}, "shares_at_the_fermi_level_percent": {"Zr 4d": 87, "Ge 4p": 3, "Zn 3d": 1, "the rest": 8}, "states_at_the_fermi_level_per_eV_per_atom_of_its_element": {"Zr 4d": 0.99, "Zn 3d": 0.026, "Ge 4s": 0.01, "Ge 4p": 0.076}}, "ground_state": {"method": "r²SCAN", "program": "our DFT code", "energy_above_hull_meV_per_atom": 31, "magnetic_order": "none"}, "notes_on_the_results": {"notes": ["Within 1.5 eV of the Fermi level the density of states, per eV and atom and averaged over about 0.1 eV, is highest (1.24) at −0.80 eV. It stays above half of that from −1.08 to −0.23 eV. Within 1.5 eV of the Fermi level it is lowest (0.25) at +1.15 eV."]}, "run_times": {"this_property": ["Our DFT code, r²SCAN single point with density of states (8 atoms, 315 k-points, 1,989-point k-mesh for the density of states): 29 s on 16 vCPUs (AMD EPYC)."]}}